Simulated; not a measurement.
{"material": "amorphous SiO₂/largely crystalline HfO₂ with an oxide layer of 75% P and 25% Y", "family": "dipole layers between amorphous silica and largely crystalline hafnia", "design": {"dopant": "P", "codopant": "Y", "share": 25}, "added_cations_1e14_per_cm2": {"P": 5.44, "Y": 1.81}, "method": "Learned potentials made this structure. NEP89 quenched the two films, and PET-MAD relaxed them, and then, with every mass set to 25 u, melted the middle of the stack at 5000 K, held it at 3200 K for 4.5 ps, cooled it to 1400 K in 9 ps and then to 100 K, and relaxed it. r²SCAN at 500 eV (PAW, Γ point, dipole correction) then relaxed it for up to 12 steps, towards 0.12 eV/Å. Atoms tagged 0 stayed where the potentials put them, and those tagged 2 moved as one body. The undoped stacks' and crystalline oxides' values were calculated beforehand in the DFT code, with the same PAW files. A threshold shift is the vacuum step of a blank, which is the same stack with a layer of HfO₂, less this stack's. Each film's order is measured by the strongest Bragg peak of its outermost 12 cations, which is 1 in a perfect crystal. With only that many atoms, even a glass has a sizeable peak by chance. They are mostly atoms that are held during the melt, so either film can be less ordered nearer the layer. A cell counts only if a chain of bonds to oxygen joins the silica to the hafnia. By our own rule, a bond is within 1.25 times the sum of two covalent radii, or 3.1 Å for Ag, Cd, Hg, Tl, Pb, Bi and Po. This test wasn't applied to the blank's cells, or to those of the check against measurements. In trials with P alone, no chain of bonds joined the silica to the hafnia in 3 of 16 cells. The shift of such a cell is that of two separate faces with the oxide between them, and not of a bonded gate stack.", "check_against_measurements": "This method missed its check: for six elements, differences between mean shifts were 0.32 V off, where 0.25 was allowed and predicting no change gives 0.44. That supports a large change's direction, and not its size. The other quantities are unchecked. No measured shift was compared for P. Measured with Y alone, in other stacks: −0.14 V for 0.1 nm of its oxide, and −0.22 V for 0.7 nm (Zheng et al., IEEE Transactions on Electron Devices, 2022).", "limits": "There is no silicon channel, gate metal or fixed charge, and the layer was put at the interface by hand. The potentials have no explicit long-range electrostatics. PET-MAD's energies favour large dipoles more than r²SCAN's do, so it probably exaggerates differences between layers. The slab's free faces can set its gap. The melt's height is fixed by an assumed volume for each oxide, which the added thickness mostly repeats.", "zero_of_the_shifts": "The blank only adds HfO₂ to HfO₂, which should shift nothing, yet its vacuum step lies 0.26 ± 0.05 V from that of the stack with no layer, for an unknown cause. So the zero of these shifts is unsure by about that much, and those from the blank were mostly more negative than the measured ones.", "threshold_shift_of_all_cells_V": {"mean": -0.42, "standard_error": 0.111, "cells": 114, "mean_from_the_stack_with_no_layer": -0.139}, "r2SCAN": {"vacuum_step_hafnia_less_silica_eV": -1.829, "slab_gap_eV": 4.15, "highest_filled_state_shares": {"O": 0.95, "Si": 0.03, "Hf": 0.0, "P": 0.0, "Y": 0.02}, "lowest_empty_state_shares": {"O": 0.39, "Si": 0.0, "Hf": 0.61, "P": 0.0, "Y": 0.0}, "threshold_shift_V": 1.061, "largest_force_left_eV_per_angstrom": 0.121, "dopants": {"P": {"effective_coordination_number": 3.85, "oxygen_bond_angstrom": 1.538, "share_of_its_oxygens_on_Si": 0.23, "share_of_its_oxygens_on_Hf": 0.55}, "Y": {"effective_coordination_number": 4.49, "oxygen_bond_angstrom": 2.234, "share_of_its_oxygens_on_Si": 0.5, "share_of_its_oxygens_on_Hf": 0.2}}, "strongest_Bragg_peak_of_the_outermost": {"Hf": 1.0, "Si": 0.51}, "fewest_bonds_to_cut_to_part_the_films": 5, "Si_O_Si_bridges": 43, "oxygens_on_one_Si": 10, "O_O_bonds": 0}, "structure_from_the_learned_potentials": {"cell_angstrom": [10.5, 10.5, 30.0], "elements": "O Si Si O O Si Si O O Si O O O O O O Si Si O O O O O Si O O O O O Si O O Si Si Si O O O O O Si O Si O O Si O Si O O O O O O Si Si Si O Si O Si O O O O O Si Si Si O O O O O Hf O O O O O Hf O Hf O Hf O O O O Hf O O O O O Hf O Hf Hf O Hf O O Hf Hf O O O O Hf O O Hf O O Hf Hf O Hf Hf O Hf Hf O O O Hf O O O O Hf O Hf O O Hf Hf O O O O O O P O O O O O P O P O O Y P O O O O P O O O P O O Y O", "tags": "10001001011011011111001100001111101001110010110010011001110010110010011122221221212122121122222112222121121211221221121211111121211221122211111111111111111111111111111111", "positions_angstrom": [[1.097, 4.248, 10.571], [0.858, 0.258, 6.512], [0.683, 7.931, 6.164], [0.767, 7.976, 7.794], [7.424, 2.905, 12.534], [5.648, 7.048, 6.418], [1.409, 3.101, 6.577], [4.334, 6.678, 15.699], [6.904, 7.275, 5.366], [3.227, 2.27, 12.041], [7.363, 0.927, 15.683], [8.52, 2.298, 8.039], [4.796, 2.646, 11.871], [6.099, 0.61, 12.797], [2.857, 6.079, 7.884], [2.876, 0.994, 12.938], [1.12, 6.665, 14.308], [6.267, 1.9, 11.889], [9.434, 7.494, 11.372], [2.335, 8.9, 9.611], [10.346, 3.455, 6.319], [1.143, 9.414, 5.63], [2.366, 3.531, 12.725], [10.385, 8.802, 11.559], [4.306, 6.373, 5.762], [8.108, 4.556, 6.818], [7.948, 8.412, 7.451], [8.141, 2.042, 5.566], [10.138, 9.851, 12.725], [7.745, 2.658, 9.439], [8.301, 5.254, 11.764], [2.61, 6.497, 10.562], [5.545, 7.964, 10.369], [8.178, 8.204, 5.83], [5.749, 7.541, 16.189], [1.36, 10.481, 8.035], [1.685, 6.778, 5.636], [2.573, 2.088, 10.534], [6.188, 9.173, 9.44], [1.473, 8.36, 11.95], [8.206, 0.493, 6.12], [6.148, 6.028, 7.567], [8.682, 3.689, 11.897], [6.993, 0.261, 7.215], [0.975, 5.735, 13.043], [2.717, 8.077, 10.925], [1.627, 2.932, 8.164], [8.802, 3.104, 6.643], [10.312, 9.421, 10.03], [5.395, 8.51, 7.148], [6.852, 3.969, 9.069], [8.962, 3.066, 10.426], [4.89, 6.722, 9.535], [9.749, 0.4, 6.634], [2.838, 5.842, 6.29], [2.167, 3.371, 9.642], [8.205, 6.56, 10.822], [6.818, 7.354, 11.154], [6.639, 9.308, 7.883], [1.596, 1.596, 5.944], [1.032, 4.279, 12.209], [2.412, 4.269, 6.004], [4.275, 8.451, 11.308], [6.777, 1.671, 10.301], [9.667, 7.594, 5.64], [8.064, 9.692, 5.125], [3.515, 5.89, 9.352], [0.899, 9.18, 8.885], [7.376, 5.182, 8.135], [8.24, 6.115, 9.223], [10.126, 3.582, 12.672], [3.521, 4.284, 9.517], [4.547, 6.503, 23.064], [4.217, 8.253, 24.875], [3.068, 10.003, 24.449], [7.026, 4.753, 24.828], [5.909, 4.654, 21.169], [9.47, 8.256, 24.872], [7.068, 10.007, 22.869], [1.679, 1.667, 17.017], [0.404, 1.253, 23.342], [1.083, 6.521, 19.191], [5.661, 4.752, 23.35], [9.028, 6.5, 19.742], [3.071, 3.003, 24.446], [1.773, 4.759, 24.825], [1.097, 4.196, 17.534], [7.074, 6.497, 22.867], [5.954, 10.209, 19.194], [7.137, 10.06, 20.804], [4.544, 3.003, 23.056], [4.543, 10.006, 23.064], [9.795, 6.507, 23.059], [1.772, 1.253, 24.815], [9.469, 4.759, 24.875], [2.025, 10.029, 20.744], [0.63, 8.324, 21.185], [8.324, 6.504, 24.452], [5.659, 1.256, 23.353], [9.467, 1.249, 24.87], [8.322, 3.004, 24.457], [1.85, 5.968, 15.666], [1.819, 3.007, 22.862], [1.904, 2.967, 20.821], [4.822, 4.73, 19.414], [7.074, 3.004, 22.87], [3.173, 1.254, 20.807], [9.795, 3.007, 23.066], [0.584, 1.141, 21.183], [9.757, 0.872, 19.443], [9.789, 10.004, 23.054], [7.028, 8.253, 24.82], [9.997, 4.941, 19.089], [1.819, 10.0, 22.862], [1.823, 6.503, 22.862], [7.165, 3.059, 20.806], [4.709, 1.26, 19.371], [4.213, 1.258, 24.874], [4.752, 8.418, 19.452], [3.071, 6.502, 24.45], [3.956, 6.533, 19.437], [2.292, 10.124, 17.127], [2.291, 6.432, 20.744], [3.182, 10.452, 15.507], [0.657, 4.653, 21.037], [9.939, 7.854, 17.315], [0.41, 4.758, 23.348], [3.207, 4.544, 20.784], [1.776, 8.255, 24.819], [8.729, 3.659, 19.822], [8.328, 1.277, 20.737], [8.322, 10.003, 24.451], [7.025, 1.258, 24.83], [10.144, 8.017, 19.434], [3.153, 8.376, 20.846], [4.215, 4.749, 24.869], [0.408, 8.257, 23.344], [5.657, 8.255, 23.35], [3.441, 10.059, 18.828], [5.818, 2.918, 19.324], [8.801, 9.517, 19.772], [5.862, 1.245, 21.223], [5.932, 8.414, 21.09], [2.666, 8.031, 16.99], [1.613, 2.855, 17.956], [4.967, 2.787, 15.134], [8.795, 9.41, 15.714], [5.888, 8.76, 15.213], [2.382, 7.793, 14.41], [6.535, 5.47, 18.512], [8.778, 0.602, 15.973], [0.722, 9.48, 15.892], [10.028, 8.517, 15.981], [8.742, 5.054, 17.348], [6.856, 6.261, 16.16], [5.349, 0.397, 14.769], [5.2, 3.102, 16.576], [6.748, 3.722, 16.672], [0.825, 9.989, 19.01], [5.023, 1.723, 17.306], [0.57, 2.52, 19.126], [7.236, 5.143, 17.208], [2.906, 2.862, 18.844], [9.139, 0.79, 17.482], [4.434, 4.204, 17.314], [2.896, 7.145, 15.792], [5.542, 7.944, 17.715], [10.243, 7.452, 14.825], [1.143, 0.279, 13.961], [9.866, 1.154, 15.094]]}, "structure_after_r2SCAN": {"cell_angstrom": [10.5, 10.5, 30.0], "elements": "O Si Si O O Si Si O O Si O O O O O O Si Si O O O O O Si O O O O O Si O O Si Si Si O O O O O Si O Si O O Si O Si O O O O O O Si Si Si O Si O Si O O O O O Si Si Si O O O O O Hf O O O O O Hf O Hf O Hf O O O O Hf O O O O O Hf O Hf Hf O Hf O O Hf Hf O O O O Hf O O Hf O O Hf Hf O Hf Hf O Hf Hf O O O Hf O O O O Hf O Hf O O Hf Hf O O O O O O P O O O O O P O P O O Y P O O O O P O O O P O O Y O", "tags": "10001001011011011111001100001111101001110010110010011001110010110010011122221221212122121122222112222121121211221221121211111121211221122211111111111111111111111111111111", "positions_angstrom": [[1.156, 3.894, 10.588], [0.858, 0.258, 6.512], [0.683, 7.931, 6.164], [0.767, 7.976, 7.794], [7.38, 2.709, 12.49], [5.648, 7.048, 6.418], [1.409, 3.101, 6.577], [4.763, 5.91, 15.38], [6.904, 7.275, 5.366], [3.272, 1.752, 11.85], [7.78, 0.287, 15.43], [8.52, 2.298, 8.039], [4.803, 2.259, 11.9], [6.346, 0.214, 12.514], [2.857, 6.079, 7.884], [2.982, 0.319, 12.463], [1.496, 6.099, 14.14], [6.321, 1.634, 11.802], [9.476, 7.304, 11.357], [2.322, 8.914, 9.65], [10.346, 3.455, 6.319], [1.143, 9.414, 5.63], [2.197, 2.74, 12.694], [10.351, 8.649, 11.53], [4.306, 6.373, 5.762], [8.108, 4.556, 6.818], [7.948, 8.412, 7.451], [8.141, 2.042, 5.566], [10.068, 9.677, 12.695], [7.723, 2.639, 9.41], [8.228, 5.123, 11.789], [2.573, 6.481, 10.528], [5.566, 7.905, 10.368], [8.178, 8.204, 5.83], [6.219, 6.721, 15.862], [1.36, 10.481, 8.035], [1.685, 6.778, 5.636], [2.779, 1.864, 10.295], [6.206, 9.115, 9.443], [1.482, 8.292, 11.997], [8.206, 0.493, 6.12], [6.148, 6.028, 7.567], [8.62, 3.554, 11.9], [6.993, 0.261, 7.215], [1.283, 5.217, 12.88], [2.73, 8.051, 10.927], [1.627, 2.932, 8.164], [8.802, 3.104, 6.643], [10.291, 9.317, 10.028], [5.395, 8.51, 7.148], [6.852, 3.969, 9.069], [8.933, 3.016, 10.411], [4.893, 6.666, 9.544], [9.749, 0.4, 6.634], [2.838, 5.842, 6.29], [2.28, 3.225, 9.6], [8.192, 6.438, 10.842], [6.83, 7.276, 11.165], [6.639, 9.308, 7.883], [1.596, 1.596, 5.944], [1.035, 3.75, 12.188], [2.412, 4.269, 6.004], [4.294, 8.377, 11.312], [6.771, 1.588, 10.192], [9.667, 7.594, 5.64], [8.064, 9.692, 5.125], [3.504, 5.859, 9.349], [0.899, 9.18, 8.885], [7.376, 5.182, 8.135], [8.25, 6.071, 9.234], [10.043, 3.356, 12.684], [3.545, 4.253, 9.532], [4.977, 5.647, 22.753], [4.646, 7.397, 24.564], [3.498, 9.147, 24.138], [7.455, 3.897, 24.518], [6.364, 3.789, 20.856], [9.9, 7.4, 24.561], [7.498, 9.151, 22.558], [2.306, 0.98, 16.696], [0.834, 0.397, 23.032], [1.512, 5.704, 18.884], [6.091, 3.896, 23.039], [9.468, 5.656, 19.432], [3.501, 2.147, 24.136], [2.203, 3.903, 24.514], [1.543, 3.425, 17.276], [7.504, 5.641, 22.556], [6.434, 9.364, 18.871], [7.58, 9.208, 20.499], [4.974, 2.147, 22.745], [4.972, 9.15, 22.753], [10.225, 5.651, 22.748], [2.202, 0.397, 24.504], [9.899, 3.903, 24.564], [2.472, 9.211, 20.42], [1.087, 7.472, 20.882], [8.754, 5.648, 24.141], [6.089, 0.4, 23.043], [9.897, 0.393, 24.56], [8.752, 2.148, 24.146], [2.226, 5.346, 15.461], [2.249, 2.151, 22.552], [2.395, 2.163, 20.533], [5.231, 3.869, 19.115], [7.504, 2.148, 22.56], [3.616, 0.44, 20.461], [10.225, 2.151, 22.756], [1.033, 0.33, 20.909], [10.193, 0.144, 19.239], [10.218, 9.148, 22.743], [7.458, 7.397, 24.51], [10.441, 4.103, 18.785], [2.249, 9.144, 22.551], [2.253, 5.647, 22.551], [7.63, 2.208, 20.489], [5.199, 0.412, 19.059], [4.643, 0.402, 24.564], [5.2, 7.569, 19.119], [3.501, 5.646, 24.139], [4.386, 5.686, 19.112], [2.827, 9.428, 16.796], [2.728, 5.632, 20.433], [3.723, 9.711, 15.188], [1.082, 3.797, 20.708], [10.365, 7.189, 17.055], [0.84, 3.902, 23.037], [3.662, 3.759, 20.57], [2.205, 7.399, 24.508], [9.266, 2.653, 19.461], [8.757, 0.424, 20.563], [8.752, 9.147, 24.14], [7.455, 0.402, 24.519], [10.573, 7.206, 19.145], [3.6, 7.55, 20.513], [4.645, 3.893, 24.559], [0.838, 7.401, 23.033], [6.087, 7.399, 23.04], [3.917, 9.25, 18.531], [6.297, 2.08, 19.012], [9.275, 8.724, 19.527], [6.293, 0.403, 20.906], [6.363, 7.567, 20.769], [3.19, 7.337, 16.725], [2.147, 2.117, 17.676], [5.398, 1.968, 14.829], [9.237, 8.831, 15.523], [6.396, 7.944, 14.896], [2.827, 7.128, 14.162], [6.967, 4.617, 18.222], [9.182, 0.007, 15.812], [1.174, 8.862, 15.669], [10.456, 7.932, 15.768], [9.176, 4.226, 17.055], [7.292, 5.417, 15.85], [5.855, -0.382, 14.475], [5.654, 2.289, 16.26], [7.2, 2.893, 16.361], [1.263, 9.216, 18.736], [5.472, 0.915, 17.007], [1.158, 1.649, 18.823], [7.669, 4.312, 16.912], [3.438, 2.21, 18.576], [9.454, 0.132, 17.334], [4.897, 3.405, 16.973], [3.357, 6.449, 15.52], [6.023, 7.109, 17.396], [10.627, 6.909, 14.584], [1.39, -0.267, 13.693], [10.305, 0.636, 15.046]]}, "notes_on_the_results": {"note": "This is one small cell. Its step scatters from cell to cell by 0.6 to 1.2 V, depending on the layer, so only the mean of many is a prediction. A state's shares are as the DFT code divides it among the atoms, and another division would give other shares. In 26 of the 114 cells in the mean, cutting 3 bonds or fewer would part the two films. The other 88 have a mean shift of −0.44 ± 0.13 V."}, "run_times": ["melt and quench of 2 cells with the learned potential PET-MAD, 64 runs (170 atoms): 2,610 to 5,539 s each on 4 vCPUs (AMD EPYC, Intel Xeon).", "r²SCAN relaxation, 128 runs (170 atoms): 126 to 662 s each on 16 vCPUs (AMD EPYC, Intel Xeon).", "HSE06 single point, 3 runs (170 atoms): 481 to 887 s each on 16 vCPUs (AMD EPYC, Intel Xeon)."]}